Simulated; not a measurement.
{"material": "amorphous SiO₂/largely crystalline HfO₂ with an oxide layer of 75% Th and 25% Ge", "family": "dipole layers between amorphous silica and largely crystalline hafnia", "design": {"dopant": "Ge", "codopant": "Th", "share": 75}, "added_cations_1e14_per_cm2": {"Ge": 1.81, "Th": 5.44}, "method": "Learned potentials made this structure. NEP89 quenched the two films, and PET-MAD relaxed them, and then, with every mass set to 25 u, melted the middle of the stack at 5000 K, held it at 3200 K for 4.5 ps, cooled it to 1400 K in 9 ps and then to 100 K, and relaxed it. r²SCAN at 500 eV (PAW, Γ point, dipole correction) then relaxed it for up to 12 steps, towards 0.12 eV/Å. Atoms tagged 0 stayed where the potentials put them, and those tagged 2 moved as one body. The undoped stacks' and crystalline oxides' values were calculated beforehand in the DFT code, with the same PAW files. A threshold shift is the vacuum step of a blank, which is the same stack with a layer of HfO₂, less this stack's.", "check_against_measurements": "This method missed its check: for six elements, differences between mean shifts were 0.32 V off, where 0.25 was allowed and predicting no change gives 0.44. That supports a large change's direction, and not its size. The other quantities are unchecked. No measured shift was compared for Ge. No measured shift was compared for Th.", "limits": "There is no silicon channel, gate metal or fixed charge, and the layer was put at the interface by hand. The potentials have no explicit long-range electrostatics. PET-MAD's energies favour large dipoles more than r²SCAN's do, so it probably exaggerates differences between layers. The slab's free faces can set its gap. The melt's height is fixed by an assumed volume for each oxide, which the added thickness mostly repeats.", "note": "This is one small glass. Its step scatters from glass to glass by 0.6 to 1.2 V, depending on the layer, so only the mean of many is a prediction. A state's shares are as the DFT code divides it among the atoms, and another division would give other shares.", "zero_of_the_shifts": "The blank only adds HfO₂ to HfO₂, which should shift nothing, yet its vacuum step lies 0.26 ± 0.05 V from that of the stack with no layer, for an unknown cause. So the zero of these shifts is unsure by about that much, and those from the blank were mostly more negative than the measured ones.", "threshold_shift_of_all_cells_V": {"mean": -0.305, "standard_error": 0.062, "cells": 126, "mean_from_the_stack_with_no_layer": -0.036}, "r2SCAN": {"vacuum_step_hafnia_less_silica_eV": -0.557, "slab_gap_eV": 3.749, "highest_filled_state_shares": {"O": 0.93, "Si": 0.0, "Hf": 0.03, "Th": 0.03, "Ge": 0.0}, "lowest_empty_state_shares": {"O": 0.26, "Si": 0.03, "Hf": 0.0, "Th": 0.7, "Ge": 0.0}, "threshold_shift_V": -0.441, "largest_force_left_eV_per_angstrom": 0.104, "dopants": {"Ge": {"effective_coordination_number": 3.92, "oxygen_bond_angstrom": 1.75, "share_of_its_oxygens_on_Si": 0.14, "share_of_its_oxygens_on_Hf": 0.57}, "Th": {"effective_coordination_number": 5.61, "oxygen_bond_angstrom": 2.319, "share_of_its_oxygens_on_Si": 0.29, "share_of_its_oxygens_on_Hf": 0.71}}, "Si_O_Si_bridges": 42, "oxygens_on_one_Si": 12, "O_O_bonds": 0}, "structure_from_the_learned_potentials": {"cell_angstrom": [10.5, 10.5, 30.0], "elements": "O O Si Si Si Si O Si O O O Si O O O O O O O O Si Si Si Si O O O O O O O Si O O O O O O Si O Si O O O Si Si Si Si O O Si Si Si O O O Si O O O O O O Si Si Si O O O O O O Hf O O O Hf O Hf O O Hf Hf O Hf O O O O Hf O Hf Hf O O O O O O O O O O O O O O O O Hf O O Hf Hf O Hf O O O O Hf Hf Hf O Hf Hf Hf Hf O O O O O O Hf O O O O Hf Hf O O Hf O Th O Ge O Th O O O O O O Th O Th O O O O Ge Th Th O O", "tags": "010000111110011101010010010000100010011011011011111011111011000100110000112111222221222122211122112221212111111212222112121212211211222112112121111111111111111111111111", "positions_angstrom": [[1.488, 1.186, 7.093], [3.642, 1.38, 10.202], [5.208, 3.607, 6.437], [2.001, 6.512, 8.658], [0.108, 1.765, 7.787], [2.524, 10.424, 6.867], [6.111, 7.641, 15.133], [5.532, 3.726, 16.185], [3.4, 1.951, 12.87], [5.042, 9.83, 12.923], [6.682, 2.565, 16.106], [10.142, 4.735, 8.087], [2.964, 9.984, 8.386], [9.209, 0.448, 10.559], [4.463, 9.422, 10.3], [3.748, 3.277, 20.082], [0.076, 7.246, 5.293], [8.4, 6.836, 12.854], [6.92, 10.474, 6.306], [0.693, 9.307, 10.42], [5.449, 0.636, 6.639], [6.545, 5.991, 6.579], [3.217, 2.934, 14.242], [3.738, 6.014, 6.302], [5.057, 3.62, 8.053], [8.39, 6.803, 16.299], [7.717, 6.801, 5.823], [5.443, 2.107, 5.96], [2.614, 6.814, 5.469], [1.752, 9.341, 5.935], [2.218, 7.104, 10.14], [5.653, 4.68, 9.117], [9.348, 0.839, 7.278], [1.266, 7.563, 7.662], [8.565, 8.524, 10.889], [9.539, 5.99, 7.267], [3.376, 6.123, 7.887], [2.217, 8.226, 12.407], [8.139, 4.661, 10.424], [9.103, 8.836, 6.408], [5.564, 9.387, 11.484], [0.527, 1.512, 9.321], [10.342, 3.314, 7.307], [6.467, 7.409, 17.783], [6.752, 6.723, 16.31], [9.23, 7.217, 6.223], [2.689, 2.007, 11.368], [7.654, 7.364, 11.516], [4.593, 5.221, 10.252], [9.161, 4.311, 9.258], [0.33, 0.413, 10.495], [4.172, 0.146, 9.264], [1.223, 7.984, 11.201], [7.678, 6.204, 10.424], [2.967, 8.096, 15.016], [9.021, 4.529, 11.794], [9.671, 5.845, 12.552], [7.96, 9.428, 8.503], [1.373, 1.014, 11.606], [6.733, 10.323, 10.821], [6.523, 4.466, 6.011], [3.907, 4.44, 5.874], [3.986, 0.092, 6.12], [8.104, 9.848, 10.105], [1.427, 7.761, 6.045], [8.323, 10.082, 7.076], [2.749, 4.376, 13.631], [4.622, 3.338, 14.916], [5.176, 6.732, 6.112], [1.083, 5.178, 8.698], [6.45, 5.825, 8.229], [5.37, 0.556, 8.259], [7.648, 1.044, 20.391], [0.209, 6.715, 11.561], [7.53, 4.199, 22.884], [7.958, 10.246, 14.171], [5.661, 9.216, 18.456], [0.276, 7.686, 16.334], [7.531, 7.98, 24.263], [0.536, 6.733, 22.682], [4.031, 4.205, 22.894], [5.781, 5.315, 23.168], [4.029, 7.983, 24.269], [5.729, 8.018, 20.256], [5.781, 0.071, 23.176], [0.531, 4.204, 22.894], [9.28, 1.434, 24.656], [6.175, 2.498, 20.051], [2.28, 1.439, 24.663], [4.03, 2.735, 24.287], [5.781, 1.436, 24.654], [6.131, 9.599, 14.892], [7.371, 6.781, 20.58], [4.116, 5.783, 19.034], [2.281, 9.131, 24.7], [2.281, 3.883, 24.707], [2.317, 8.322, 20.69], [9.411, 2.044, 15.473], [9.277, 3.879, 24.705], [0.534, 9.458, 22.884], [4.023, 1.486, 22.7], [3.606, 8.303, 18.35], [2.279, 6.688, 24.647], [8.806, 4.221, 16.975], [7.529, 1.481, 22.698], [9.404, 0.089, 21.03], [0.888, 3.21, 17.216], [7.418, 9.941, 19.162], [0.724, 8.47, 18.808], [5.489, 4.29, 19.439], [4.459, 0.004, 15.302], [4.019, 6.734, 22.683], [2.291, 9.79, 19.144], [0.533, 7.981, 24.268], [5.783, 9.127, 24.695], [2.281, 0.077, 23.181], [7.531, 9.454, 22.877], [8.972, 7.781, 19.897], [7.298, 5.244, 19.253], [4.029, 9.458, 22.884], [0.956, 1.242, 16.645], [0.531, 2.734, 24.288], [4.322, 1.454, 20.59], [9.282, 6.684, 24.635], [0.385, 1.488, 20.626], [9.281, 5.315, 23.167], [2.28, 5.321, 23.172], [3.897, 7.042, 20.554], [5.853, 0.253, 21.144], [5.784, 3.881, 24.706], [6.667, 9.784, 16.778], [2.331, 0.548, 20.932], [5.779, 6.687, 24.634], [0.532, 1.486, 22.701], [7.531, 2.732, 24.284], [2.167, 5.759, 20.868], [9.311, 5.645, 21.088], [9.28, 9.124, 24.693], [0.888, 3.303, 20.039], [0.526, 7.061, 20.427], [9.282, 0.071, 23.177], [4.208, 0.217, 18.996], [7.529, 6.728, 22.68], [2.237, 7.869, 16.764], [6.181, 5.213, 16.099], [9.32, 4.112, 19.339], [6.132, 7.864, 11.718], [9.365, 0.298, 14.946], [0.516, 0.148, 14.463], [2.789, 10.025, 14.059], [6.771, 3.877, 10.064], [9.072, 2.524, 20.81], [5.628, 5.535, 21.114], [2.144, 5.833, 16.746], [0.921, 0.843, 18.734], [10.456, 5.394, 13.845], [3.097, 5.429, 11.807], [0.34, 5.811, 18.793], [10.47, 5.486, 16.052], [4.74, 3.653, 17.59], [8.427, 1.978, 18.391], [9.705, 10.421, 16.674], [2.358, 3.547, 11.053], [8.278, 2.568, 16.762], [2.32, 4.391, 18.62], [9.023, 8.602, 17.787], [2.306, 2.011, 15.205], [2.085, 10.05, 16.892]]}, "structure_after_r2SCAN": {"cell_angstrom": [10.5, 10.5, 30.0], "elements": "O O Si Si Si Si O Si O O O Si O O O O O O O O Si Si Si Si O O O O O O O Si O O O O O O Si O Si O O O Si Si Si Si O O Si Si Si O O O Si O O O O O O Si Si Si O O O O O O Hf O O O Hf O Hf O O Hf Hf O Hf O O O O Hf O Hf Hf O O O O O O O O O O O O O O O O Hf O O Hf Hf O Hf O O O O Hf Hf Hf O Hf Hf Hf Hf O O O O O O Hf O O O O Hf Hf O O Hf O Th O Ge O Th O O O O O O Th O Th O O O O Ge Th Th O O", "tags": "010000111110011101010010010000100010011011011011111011111011000100110000112111222221222122211122112221212111111212222112121212211211222112112121111111111111111111111111", "positions_angstrom": [[1.488, 1.186, 7.093], [3.645, 1.395, 10.174], [5.208, 3.607, 6.437], [2.001, 6.512, 8.658], [0.108, 1.765, 7.787], [2.524, 10.424, 6.867], [6.425, 7.581, 14.925], [5.856, 3.612, 15.991], [3.507, 1.889, 12.831], [5.155, 9.786, 12.913], [7.017, 2.466, 15.807], [10.142, 4.735, 8.087], [2.964, 9.984, 8.386], [9.253, 0.435, 10.564], [4.484, 9.434, 10.306], [4.054, 3.042, 19.921], [0.076, 7.246, 5.293], [8.463, 6.796, 12.816], [6.92, 10.474, 6.306], [0.775, 9.324, 10.489], [5.449, 0.636, 6.639], [6.545, 5.991, 6.579], [3.38, 2.821, 14.228], [3.738, 6.014, 6.302], [5.057, 3.62, 8.053], [8.648, 6.676, 16.179], [7.717, 6.801, 5.823], [5.443, 2.107, 5.96], [2.614, 6.814, 5.469], [1.752, 9.341, 5.935], [2.258, 7.115, 10.115], [5.653, 4.68, 9.117], [9.348, 0.839, 7.278], [1.266, 7.563, 7.662], [8.618, 8.516, 10.869], [9.539, 5.99, 7.267], [3.376, 6.123, 7.887], [2.276, 8.046, 12.429], [8.152, 4.636, 10.412], [9.103, 8.836, 6.408], [5.624, 9.373, 11.454], [0.532, 1.505, 9.312], [10.342, 3.314, 7.307], [6.617, 7.224, 17.574], [7.007, 6.613, 16.1], [9.23, 7.217, 6.223], [2.732, 2.021, 11.376], [7.715, 7.345, 11.485], [4.609, 5.234, 10.256], [9.154, 4.277, 9.234], [0.372, 0.427, 10.514], [4.172, 0.146, 9.264], [1.272, 7.951, 11.202], [7.745, 6.191, 10.387], [3.277, 7.904, 14.992], [9.046, 4.487, 11.77], [9.732, 5.814, 12.478], [7.96, 9.428, 8.503], [1.394, 1.076, 11.6], [6.777, 10.325, 10.802], [6.523, 4.466, 6.011], [3.907, 4.44, 5.874], [3.986, 0.092, 6.12], [8.147, 9.844, 10.103], [1.427, 7.761, 6.045], [8.323, 10.082, 7.076], [2.842, 4.276, 13.72], [4.832, 3.186, 14.816], [5.176, 6.732, 6.112], [1.083, 5.178, 8.698], [6.45, 5.825, 8.229], [5.37, 0.556, 8.259], [7.929, 0.812, 20.306], [0.21, 6.702, 11.453], [7.83, 3.991, 22.82], [8.174, 10.229, 14.07], [5.934, 9.002, 18.349], [0.548, 7.501, 16.247], [7.831, 7.772, 24.199], [0.836, 6.525, 22.617], [4.331, 3.997, 22.829], [6.081, 5.108, 23.103], [4.329, 7.775, 24.205], [6.036, 7.795, 20.142], [6.081, -0.136, 23.112], [0.831, 3.996, 22.829], [9.58, 1.226, 24.592], [6.468, 2.296, 20.02], [2.58, 1.231, 24.599], [4.33, 2.527, 24.223], [6.081, 1.228, 24.589], [6.384, 9.554, 14.842], [7.678, 6.58, 20.527], [4.415, 5.571, 18.983], [2.581, 8.923, 24.636], [2.58, 3.676, 24.642], [2.614, 8.121, 20.619], [9.75, 1.916, 15.394], [9.577, 3.671, 24.641], [0.833, 9.25, 22.819], [4.323, 1.278, 22.636], [3.883, 8.122, 18.271], [2.579, 6.481, 24.582], [9.052, 4.102, 16.874], [7.829, 1.273, 22.634], [9.693, -0.119, 20.972], [1.087, 3.043, 17.228], [7.719, 9.715, 19.074], [1.024, 8.26, 18.718], [5.817, 4.087, 19.354], [4.706, -0.108, 15.347], [4.319, 6.526, 22.619], [2.58, 9.595, 19.091], [0.832, 7.773, 24.204], [6.083, 8.919, 24.631], [2.581, -0.131, 23.117], [7.831, 9.246, 22.813], [9.267, 7.561, 19.795], [7.598, 5.083, 19.161], [4.329, 9.25, 22.819], [1.161, 1.088, 16.641], [0.83, 2.526, 24.224], [4.628, 1.246, 20.521], [9.582, 6.476, 24.571], [0.676, 1.302, 20.577], [9.581, 5.107, 23.103], [2.58, 5.113, 23.108], [4.201, 6.832, 20.496], [6.15, 0.033, 21.073], [6.084, 3.673, 24.642], [6.977, 9.619, 16.7], [2.624, 0.34, 20.867], [6.079, 6.479, 24.57], [0.832, 1.278, 22.636], [7.83, 2.524, 24.22], [2.469, 5.557, 20.794], [9.599, 5.433, 21.019], [9.579, 8.916, 24.629], [1.173, 3.105, 19.981], [0.812, 6.859, 20.351], [9.582, -0.137, 23.112], [4.489, 0.018, 18.928], [7.829, 6.52, 22.615], [2.509, 7.669, 16.721], [6.451, 5.109, 15.772], [9.6, 3.912, 19.251], [6.191, 7.845, 11.637], [9.627, 0.188, 14.815], [0.735, -0.039, 14.265], [3.013, 9.892, 14.137], [6.775, 3.87, 10.054], [9.351, 2.296, 20.692], [5.943, 5.326, 21.05], [2.392, 5.639, 16.686], [1.173, 0.625, 18.682], [10.631, 5.364, 13.693], [3.143, 5.455, 11.909], [0.63, 5.598, 18.734], [10.733, 5.328, 15.926], [5.21, 3.532, 17.465], [8.641, 1.822, 18.236], [9.952, 10.257, 16.537], [2.42, 3.576, 11.108], [8.544, 2.449, 16.618], [2.608, 4.213, 18.572], [9.321, 8.438, 17.696], [2.518, 1.861, 15.201], [2.308, 9.872, 16.768]]}, "run_times": ["melt and quench of 2 cells with the learned potential PET-MAD, 64 runs (168 atoms): 3,576 to 6,918 s each on 4 vCPUs (AMD EPYC, Intel Xeon).", "r²SCAN relaxation, 127 runs (168 atoms): 183 to 1,219 s each on 16 vCPUs (AMD EPYC, Intel Xeon).", "HSE06 single point, 4 runs (168 atoms): 518 to 1,259 s each on 16 vCPUs (AMD EPYC, Intel Xeon)."]}